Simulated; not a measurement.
{"formula": "YNiRhB2C", "space_group": "I-4m2", "property": "relaxed structure and formation energy", "method": {"name": "r²SCAN", "program": "dft", "known_error": "On alloys and other crystals with few anions or none in our tests, it missed measured formation enthalpies by 0.05 eV per atom and volumes by 1.5% on average. Its competing phases and elements may have used any of our builds. Put on one zero, their energies agreed within 0.13 meV per atom in nine of ten, but about one magnetic run in fifty ended in another state."}, "notes": ["A learned potential took the relaxation's first steps, and DFT finished it. No distortion of lower symmetry was looked for, except any that an order of spins or orbitals brings, so the crystal may be unstable against one.", "The hull is built from a list of measured and predicted phases of these elements, in the same method. Most of those were relaxed by a learned potential and then loosely by DFT, which in a few left the potential's cell as it was.", "In our tests the cohesive energies of 22 transition metals missed by 0.4 eV per atom on average, and a compound carries its elements' errors in proportion.", "The states at the Fermi level are averaged over about 0.1 eV.", "Our list of phases has no other structure of this formula, so none was compared."], "values": {"formation_energy_eV_per_atom": -0.668, "energy_above_hull_meV_per_atom": 0, "cohesive_energy_eV_per_atom": 6.37, "band_gap_eV": 0.0, "states_at_fermi_level_per_eV_per_atom": 0.18, "unenhanced_sommerfeld_coefficient_mJ_per_K2_per_mol_of_atoms": 0.43, "density_g_per_cm3": 6.86, "volume_Å3_per_atom": 11.45, "magnetic_order": "none", "dimensions_of_bonding": 3, "is_polar": false, "nearest_neighbours_Å": {"B–C": 1.5, "Ni–B": 2.13, "Rh–B": 2.13, "Y–C": 2.55}, "neighbours": {"Y": "4 C at 2.55 Å, 8 B at 2.96 Å, 4 Ni at 3.19 Å, 4 Rh at 3.19 Å and 4 Y at 3.61 Å", "Ni": "4 B at 2.13 Å, 4 Rh at 2.55 Å and 4 Y at 3.19 Å [NiB₄ tetrahedron, angles 106 to 116°]", "Rh": "4 B at 2.13 Å, 4 Ni at 2.55 Å and 4 Y at 3.19 Å [RhB₄ tetrahedron, angles 106 to 116°]", "B": "1 C at 1.50 Å, 2 Ni at 2.13 Å and 2 Rh at 2.13 Å", "C": "2 B at 1.50 Å (180° apart) and 4 Y at 2.55 Å"}, "shortest_distances_of_other_pairs_Å": {"Ni–Ni": 3.61, "Rh–Rh": 3.61}, "lowest_mixture_of_other_formulas": [{"formula": "YNi2B2C", "space_group": "I4/mmm", "share_of_atoms": 0.5, "formation_energy_eV_per_atom": -0.562, "structure_is_from": "the Materials Project"}, {"formula": "YRh2B2C", "space_group": "I4/mmm", "share_of_atoms": 0.5, "formation_energy_eV_per_atom": -0.673, "structure_is_from": "the Materials Project"}], "energy_above_that_mixture_meV_per_atom": -51}, "structure": {"cell": {"a": 3.611, "c": 10.542}, "sites": [["Y", "2a", 0, 0, 0], ["Ni", "2c", 0, 0.5, 0.25], ["Rh", "2d", 0, 0.5, 0.75], ["B", "4e", 0, 0, 0.3576], ["C", "2b", 0, 0, 0.5]], "relaxed_in": "r²SCAN", "before_relaxation": {"source": "a calculated one from the Open Quantum Materials Database", "space_group": "I-4m2", "cell": {"a": 3.642, "c": 10.553}, "sites": [["Y", "2a", 0, 0, 0], ["Ni", "2c", 0, 0.5, 0.25], ["Rh", "2d", 0, 0.5, 0.75], ["B", "4e", 0, 0, 0.3575], ["C", "2b", 0, 0, 0.5]]}}, "notes_on_the_results": {"notes": ["Through its 4 C, Y shares edges with 4 Y, and corners with 4 Y (Y–C–Y 180°). That count leaves out Ni, Rh and B.", "The formation energy is relative to hcp Y (ferromagnetic in r²SCAN, unlike the real metal; the moments lower that metal by about 40 meV per Y atom), ferromagnetic fcc Ni, fcc Rh, α-rhombohedral B and graphite.", "No lower state came from starting with parallel spins.", "Its electrons could fill whole bands, but these overlap the next by at least 1.22 eV."]}, "run_times": {"relaxation_and_ground_state": ["The learned potential PET-OMat, first guess at the structure, which DFT may not use (6 atoms): 8 s on 4 vCPUs (AMD EPYC).", "r²SCAN single point, 5 runs (6 atoms): from 6 s (512 k-points, light settings) to 13 s (1,200 k-points) on 4 vCPUs (AMD EPYC), summing to 49 s.", "r²SCAN relaxation (6 atoms, 576 k-points, 5 steps): 15 s on 4 vCPUs (AMD EPYC).", "r²SCAN single point with band energies (6 atoms, 800 k-points, bands at 284 k-points): 20 s on 4 vCPUs (AMD EPYC).", "Together these used 6.1 vCPU-minutes."]}}